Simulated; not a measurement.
{"formula": "BiMnO3", "space_group": "C2/c", "property": "the optical frequencies, with the atoms that move in each", "method": {"name": "lattice dynamics at Γ, starting from the crystal as relaxed in rVV10", "program": "VASP 6.6.1", "run_in": "rVV10", "as_run": ["VASP calculated the vibrations at Γ from displacements in rVV10, for the relaxed crystal, in its magnetic order."], "in_general": "The harmonic frequencies at the zone centre of the primitive cell are calculated in the ground state's own method and magnetic order, for a metal or an insulator. They leave out the longitudinal shift, anharmonicity and the rest of the zone, so they can't show that a crystal is stable. Against 15 or more crystals' measurements, r²SCAN's and HSE06's highest frequency was typically 2 or 3% off, more if soft. Our DFT code gives the force constants, or VASP the forces on displaced atoms, from which our own scripts take them. The scripts impose the crystal's symmetry and the acoustic sum rule, and find the modes.", "caveats": ["The ground state's runs didn't search the filling of the open d or f shell, so a state of lower energy, perhaps with a gap, may have been missed."]}, "notes": ["VASP calculated the vibrations at Γ from displacements in rVV10, for the relaxed crystal, in its magnetic order."], "values": {"lowest_optical_vibration_at_Γ_in_cm⁻¹": 46, "highest_vibration_at_Γ_without_the_longitudinal_shift_in_cm⁻¹": 506}, "structure": {"cell": {"a": 9.663, "b": 5.59, "c": 9.797, "beta": 108.78}, "sites": [["Bi", "8f", 0.133, 0.2206, 0.6266], ["Mn", "4c", 0.25, 0.25, 0], ["Mn", "4e", 0, 0.235, 0.25], ["O", "8f", 0.0886, 0.1948, 0.0844], ["O", "8f", 0.1535, 0.462, 0.3739], ["O", "8f", 0.1484, 0.0342, 0.8415]], "relaxed_in": "rVV10", "starting_structure": "a calculated one from the Materials Project"}, "notes_on_the_results": {"notes": ["Optical vibrations at Γ in cm⁻¹, each with the element that has the largest share of its kinetic energy: 46 (79% Bi), 56 (69% Bi), 64 (87% Bi), 64 (85% Bi), 76 (45% O), 77 (58% O), 81 (84% Bi), 82 (80% Bi), 89 (94% Bi), 90 (91% Bi), 97 (95% Bi), 110 (66% O), 131 (38% Bi), 163 (52% O), 168 (57% O), 180 (81% O), 199 (47% O), 207 (58% O), 213 (98% O), 214 (51% O), 224 (76% O), 234 (47% Mn), 241 (72% O), 245 (89% O), 249 (83% O), 249 (54% O), 266 (75% O), 273 (62% Mn), 276 (64% Mn), 278 (62% Mn), 286 (67% O), 304 (55% O), 306 (53% O), 308 (51% Mn), 308 (89% O), 317 (68% Mn), 321 (96% O), 321 (97% O), 330 (57% Mn), 331 (50% Mn), 340 (93% O), 344 (90% O), 351 (90% O), 376 (95% O), 380 (87% O), 388 (80% O), 394 (99% O), 397 (99% O), 416 (86% O), 427 (96% O), 445 (100% O), 465 (92% O), 474 (100% O), 479 (96% O), 480 (97% O), 498 (92% O), 506 (88% O).", "Each element's frequency in cm⁻¹, if one of its atoms moved in every primitive cell, all in step, with the other atoms held, as a root mean square over sites and directions: Bi 102, Mn 271 and O 335. The root mean square of all the frequencies at Γ, with the three acoustic ones as zero, is 290 cm⁻¹."]}, "run_times": {"this_calculation": ["VASP, rVV10 single point (80 atoms, 48 k-points, spin-polarised): 2.8 h on 32 vCPUs (AMD EPYC).", "VASP, rVV10 forces in one displaced cell for Γ phonons, 30 runs (20 atoms, 375 k-points, spin-polarised): 59 min to 1.9 h each on 16 vCPUs, summing to 42 h.", "Together these used 764 vCPU-hours."]}}